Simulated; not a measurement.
{"formula": "Cu2ZnSiS4", "space_group": "I-42m", "property": "self-trapping of a carrier as a small polaron", "of": {"carrier": "hole"}, "method": {"name": "r²SCAN supercell at one k-point, searched from several distortions in PBEsol, with the carrier's self-interaction avoided by taking its energy from an orbital of the distorted, neutral cell and its forces from a run with a twentieth of it", "program": "VASP 6.6.1, with our DFT code for the permittivities", "known_error": "In 34 cases in oxides and halides, of which only three were free holes, it agreed with measurement on whether a carrier traps itself."}, "notes": ["A starting distortion around a single atom was calculated for Cu and S, and for no other element.", "The remaining notes are on the crystal's structure and ground state.", "r²SCAN puts Cu's and Ag's filled d levels too high, so such a compound's gap is typically 0.6 to 1.1 eV too narrow, and can close."], "caution": "Some of these results are doubtful; see the notes after them.", "structure": {"cell": {"a": 5.225, "c": 10.486}, "sites": [["Cu", "4d", 0, 0.5, 0.25], ["Zn", "2a", 0, 0, 0], ["Si", "2b", 0, 0, 0.5], ["S", "8i", 0.2333, 0.2333, 0.3772]], "relaxed_in": "r²SCAN", "starting_structure": "a calculated one from the Alexandria database"}, "values": {"trapping_energy_eV": 0.0}, "ground_state": {"method": "r²SCAN", "program": "our DFT code", "energy_above_hull_meV_per_atom": 0, "magnetic_order": "none"}, "notes_on_the_results": {"notes": ["The supercell has 48 atoms, and its images lie 9.8 Å apart. In that cell, at one mean-value k-point, away from Γ, VASP relaxed five starting distortions with PBEsol, and then with r²SCAN the lowest that stayed localised and the likeliest that didn't. In r²SCAN, at that k-point, the undistorted cell's highest filled orbital is 68% on Cu and 30% on S, counting only what lies within spheres about the atoms.", "No self-trapped hole was found. PBEsol kept the hole on and around one Cu (one with 4 S neighbours), but in r²SCAN it spread too far to count as localised. So the trapping energy is given as 0. A large polaron, wider than the cell, isn't ruled out.", "Another form of this crystal is 4 meV per atom lower, so this one may be unstable to a distortion that this supercell can't hold."]}, "run_times": {"this_property": ["Our DFT code, r²SCAN single point (8 atoms, 75 k-points): 6 s on 4 vCPUs (AMD EPYC).", "Our DFT code, r²SCAN DFPT Γ-point phonons, permittivity and Born charges with their ground state (8 atoms, 5×5×5 k-mesh, further k-points of its own for the field's response): 24 s on 16 vCPUs (AMD EPYC).", "pydefect, finite-size charge corrections, 3 runs: 2 to 4 s each on 4 vCPUs (AMD EPYC), summing to 9 s."]}}